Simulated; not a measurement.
{"series": "Crystals in I4/mmm with 1 Ca, 2 Ge and 2 X in the primitive cell: Hall coefficients", "what_changes": "the element X, and at times its site or the structure's type", "about": "These values are gathered from the members' own records, and the series may have further members that aren't given here. A pair of members is compared in the methods that have both. The methods disagree on it if two put it in opposite orders, each by more than any stated margin, and it's otherwise too close to tell if one is within that margin. Signs are counted likewise. A percentage is null where the mean size is within the margin. Agreement between methods doesn't show that they're right.", "quantities": [{"quantity": "the mean weak-field Hall coefficient at 295 K, for equal mean free paths, in 1e-10 m³/C", "methods_and_checks": ["Plane-wave PAW DFT, on perfect crystals at zero pressure, some of which may really be disordered, or stable only at another pressure or temperature. The main method is r²SCAN. Every method takes the main one's 0 K lattice. The transport is semiclassical, and the scattering isn't calculated: all states are assumed to have equal paths. The mean is a third of the Hall tensor's trace, and is negative for electrons. Our Hall coefficients missed their lab check, which was fixed beforehand for equal paths. In 15 nonmagnetic compounds at room temperature, two of them silicides and none an aluminide, the main method's differed from the measured ones by a median 59%, with one sign wrong, and 5 of 14 elements' signs were wrong too. For equal times the compounds' differed by 57%, with no sign wrong. With the phonons' own scattering they differed by 39%, with no sign wrong, in the 14 that gave a value. Most of the measurements are of films or were read off figures, and three doubtful ones were left out. Other studies of three of our worst misses, which we looked for only afterwards, differ from those used by up to tenfold and lie nearer to ours, so these figures may overstate our errors up to twofold."], "members": [{"member": "CaNi2Ge2 (I4/mmm)", "note": "In HSE06 the program warned of a possible lower state, with a gap or unpaired spins, though true metals can get that warning too. None was searched for. In r²SCAN its bands' parts of the mean Hall coefficient for equal paths nearly cancel, so unequal scattering could change even its sign.", "r²SCAN": 0.443, "PBEsol": 0.452, "LAK": 0.472, "HSE06": 0.458, "r²SCAN with spin–orbit coupling": 0.432}, {"member": "CaCu2Ge2 (I4/mmm)", "note": "In HSE06 the program warned of a possible lower state, with a gap or unpaired spins, though true metals can get that warning too. None was searched for.", "r²SCAN": 0.998, "PBEsol": 1.05, "LAK": 1.05, "HSE06": 0.951, "r²SCAN with spin–orbit coupling": 0.999}, {"member": "CaZn2Ge2 (I4/mmm)", "note": "For a field along at least one axis, the Hall coefficient's sign depends on the scattering. In r²SCAN its bands' parts of the mean Hall coefficient for equal paths nearly cancel, so unequal scattering could change even its sign.", "r²SCAN": 1.08, "PBEsol": -0.539, "LAK": 0.85, "HSE06": 0.266, "r²SCAN with spin–orbit coupling": 1.07}, {"member": "CaRu2Ge2 (I4/mmm)", "note": "In r²SCAN its ρλ differs 2.1-fold between directions, so a polycrystal's Hall coefficient can lie far from this mean.", "r²SCAN": -7.74, "PBEsol": -6.09, "LAK": -8.33, "HSE06": -9.34, "r²SCAN with spin–orbit coupling": -7.93}, {"member": "CaRh2Ge2 (I4/mmm)", "note": "In HSE06 the program warned of a possible lower state, with a gap or unpaired spins, though true metals can get that warning too. None was searched for. The mean Hall coefficient's sign depends on the scattering: r²SCAN's for equal paths is the opposite of that for equal times, and so may be wrong. In r²SCAN its bands' parts of the mean Hall coefficient for equal paths nearly cancel, so unequal scattering could change even its sign.", "r²SCAN": -0.011, "PBEsol": -0.656, "LAK": 0.431, "HSE06": 0.513, "r²SCAN with spin–orbit coupling": -0.109}, {"member": "CaPd2Ge2 (I4/mmm)", "note": "In HSE06 the program warned of a possible lower state, with a gap or unpaired spins, though true metals can get that warning too. None was searched for. In r²SCAN its bands' parts of the mean Hall coefficient for equal paths nearly cancel, so unequal scattering could change even its sign.", "r²SCAN": 0.593, "PBEsol": 0.581, "LAK": 0.621, "HSE06": 0.605, "r²SCAN with spin–orbit coupling": 0.571}, {"member": "CaAg2Ge2 (I4/mmm)", "note": "In HSE06 the program warned of a possible lower state, with a gap or unpaired spins, though true metals can get that warning too. None was searched for. The mean Hall coefficient's sign depends on the scattering: r²SCAN's for equal paths is the opposite of that for equal times, and so may be wrong. In r²SCAN its bands' parts of the mean Hall coefficient for equal paths nearly cancel, so unequal scattering could change even its sign.", "r²SCAN": 0.208, "PBEsol": 0.365, "LAK": 0.201, "HSE06": 0.259, "r²SCAN with spin–orbit coupling": 0.202}, {"member": "CaIr2Ge2 (I4/mmm)", "note": "In HSE06 the program warned of a possible lower state, with a gap or unpaired spins, though true metals can get that warning too. None was searched for. In r²SCAN its bands' parts of the mean Hall coefficient for equal paths nearly cancel, so unequal scattering could change even its sign.", "r²SCAN": 0.538, "PBEsol": 0.461, "LAK": 0.535, "HSE06": 0.47, "r²SCAN with spin–orbit coupling": 0.584}, {"member": "CaAu2Ge2 (I4/mmm)", "note": "In HSE06 the program warned of a possible lower state, with a gap or unpaired spins, though true metals can get that warning too. None was searched for. In r²SCAN its bands' parts of the mean Hall coefficient for equal paths nearly cancel, so unequal scattering could change even its sign.", "r²SCAN": 0.805, "PBEsol": 0.934, "LAK": 0.752, "HSE06": 0.772, "r²SCAN with spin–orbit coupling": 0.784}], "agreement": {"margin": 0.05, "all methods": {"on_each_member's_sign": {"agree": 7, "disagree": 2}, "on_each_pair's_order": {"agree": 24, "disagree": 9, "too_close_to_tell": 3}}, "PBEsol against r²SCAN": {"on_each_member's_sign": {"agree": 7, "disagree": 1, "too_close_to_tell": 1}, "on_each_pair's_order": {"agree": 29, "disagree": 6, "too_close_to_tell": 1}, "mean_difference": -0.0396, "mean_absolute_difference_as_percent_of_the_mean_size": 35.0, "mean_absolute_difference_in_changes_between_members_as_percent_of_their_mean_size": 40.2}, "LAK against r²SCAN": {"on_each_member's_sign": {"agree": 8, "disagree": 0, "too_close_to_tell": 1}, "on_each_pair's_order": {"agree": 33, "disagree": 2, "too_close_to_tell": 1}, "mean_difference": -0.0369, "mean_absolute_difference_as_percent_of_the_mean_size": 11.5, "mean_absolute_difference_in_changes_between_members_as_percent_of_their_mean_size": 13.0}, "HSE06 against r²SCAN": {"on_each_member's_sign": {"agree": 8, "disagree": 0, "too_close_to_tell": 1}, "on_each_pair's_order": {"agree": 25, "disagree": 8, "too_close_to_tell": 3}, "mean_difference": -0.218, "mean_absolute_difference_as_percent_of_the_mean_size": 25.5, "mean_absolute_difference_in_changes_between_members_as_percent_of_their_mean_size": 28.5}, "r²SCAN with spin–orbit coupling against r²SCAN": {"on_each_member's_sign": {"agree": 8, "disagree": 0, "too_close_to_tell": 1}, "on_each_pair's_order": {"agree": 35, "disagree": 0, "too_close_to_tell": 1}, "mean_difference": -0.0346, "mean_absolute_difference_as_percent_of_the_mean_size": 3.3, "mean_absolute_difference_in_changes_between_members_as_percent_of_their_mean_size": 3.2}}}, {"quantity": "the mean weak-field Hall coefficient at 295 K, for equal relaxation times, in 1e-10 m³/C", "methods_and_checks": ["Plane-wave PAW DFT, on perfect crystals at zero pressure, some of which may really be disordered, or stable only at another pressure or temperature. The main method is r²SCAN. Every method takes the main one's 0 K lattice. The transport is semiclassical, and the scattering isn't calculated: all states are assumed to have equal times. The mean is a third of the Hall tensor's trace, and is negative for electrons. Our Hall coefficients missed their lab check, which was fixed beforehand for equal paths. In 15 nonmagnetic compounds at room temperature, two of them silicides and none an aluminide, the main method's differed from the measured ones by a median 59%, with one sign wrong, and 5 of 14 elements' signs were wrong too. For equal times the compounds' differed by 57%, with no sign wrong. With the phonons' own scattering they differed by 39%, with no sign wrong, in the 14 that gave a value. Most of the measurements are of films or were read off figures, and three doubtful ones were left out. Other studies of three of our worst misses, which we looked for only afterwards, differ from those used by up to tenfold and lie nearer to ours, so these figures may overstate our errors up to twofold."], "members": [{"member": "CaNi2Ge2 (I4/mmm)", "note": "In HSE06 the program warned of a possible lower state, with a gap or unpaired spins, though true metals can get that warning too. None was searched for. In r²SCAN its bands' parts of the mean Hall coefficient for equal paths nearly cancel, so unequal scattering could change even its sign.", "r²SCAN": 1.1, "PBEsol": 1.09, "LAK": 1.14, "HSE06": 1.01, "r²SCAN with spin–orbit coupling": 1.08}, {"member": "CaCu2Ge2 (I4/mmm)", "note": "In HSE06 the program warned of a possible lower state, with a gap or unpaired spins, though true metals can get that warning too. None was searched for.", "r²SCAN": 0.234, "PBEsol": 0.452, "LAK": 0.202, "HSE06": 0.081, "r²SCAN with spin–orbit coupling": 0.271}, {"member": "CaZn2Ge2 (I4/mmm)", "note": "For a field along at least one axis, the Hall coefficient's sign depends on the scattering. In r²SCAN its bands' parts of the mean Hall coefficient for equal paths nearly cancel, so unequal scattering could change even its sign.", "r²SCAN": 5.0, "PBEsol": 3.1, "LAK": 4.98, "HSE06": 4.63, "r²SCAN with spin–orbit coupling": 4.94}, {"member": "CaRu2Ge2 (I4/mmm)", "note": "In r²SCAN its ρλ differs 2.1-fold between directions, so a polycrystal's Hall coefficient can lie far from this mean.", "r²SCAN": -5.88, "PBEsol": -5.11, "LAK": -5.5, "HSE06": -8.3, "r²SCAN with spin–orbit coupling": -5.92}, {"member": "CaRh2Ge2 (I4/mmm)", "note": "In HSE06 the program warned of a possible lower state, with a gap or unpaired spins, though true metals can get that warning too. None was searched for. The mean Hall coefficient's sign depends on the scattering: r²SCAN's for equal paths is the opposite of that for equal times, and so may be wrong. In r²SCAN its bands' parts of the mean Hall coefficient for equal paths nearly cancel, so unequal scattering could change even its sign.", "r²SCAN": 2.5, "PBEsol": 2.33, "LAK": 2.54, "HSE06": 2.22, "r²SCAN with spin–orbit coupling": 2.51}, {"member": "CaPd2Ge2 (I4/mmm)", "note": "In HSE06 the program warned of a possible lower state, with a gap or unpaired spins, though true metals can get that warning too. None was searched for. In r²SCAN its bands' parts of the mean Hall coefficient for equal paths nearly cancel, so unequal scattering could change even its sign.", "r²SCAN": 1.18, "PBEsol": 1.24, "LAK": 1.18, "HSE06": 1.15, "r²SCAN with spin–orbit coupling": 1.17}, {"member": "CaAg2Ge2 (I4/mmm)", "note": "In HSE06 the program warned of a possible lower state, with a gap or unpaired spins, though true metals can get that warning too. None was searched for. The mean Hall coefficient's sign depends on the scattering: r²SCAN's for equal paths is the opposite of that for equal times, and so may be wrong. In r²SCAN its bands' parts of the mean Hall coefficient for equal paths nearly cancel, so unequal scattering could change even its sign.", "r²SCAN": -1.02, "PBEsol": -0.806, "LAK": -1.13, "HSE06": -1.11, "r²SCAN with spin–orbit coupling": -1.02}, {"member": "CaIr2Ge2 (I4/mmm)", "note": "In HSE06 the program warned of a possible lower state, with a gap or unpaired spins, though true metals can get that warning too. None was searched for. In r²SCAN its bands' parts of the mean Hall coefficient for equal paths nearly cancel, so unequal scattering could change even its sign.", "r²SCAN": 2.35, "PBEsol": 2.46, "LAK": 2.26, "HSE06": 2.01, "r²SCAN with spin–orbit coupling": 2.27}, {"member": "CaAu2Ge2 (I4/mmm)", "note": "In HSE06 the program warned of a possible lower state, with a gap or unpaired spins, though true metals can get that warning too. None was searched for. In r²SCAN its bands' parts of the mean Hall coefficient for equal paths nearly cancel, so unequal scattering could change even its sign.", "r²SCAN": 0.713, "PBEsol": 0.976, "LAK": 0.544, "HSE06": 0.507, "r²SCAN with spin–orbit coupling": 0.814}], "agreement": {"margin": 0.05, "all methods": {"on_each_member's_sign": {"agree": 9, "disagree": 0}, "on_each_pair's_order": {"agree": 34, "disagree": 1, "too_close_to_tell": 1}}, "PBEsol against r²SCAN": {"on_each_member's_sign": {"agree": 9, "disagree": 0}, "on_each_pair's_order": {"agree": 35, "disagree": 1}, "mean_difference": -0.0494, "mean_absolute_difference_as_percent_of_the_mean_size": 18.6, "mean_absolute_difference_in_changes_between_members_as_percent_of_their_mean_size": 21.4}, "LAK against r²SCAN": {"on_each_member's_sign": {"agree": 9, "disagree": 0}, "on_each_pair's_order": {"agree": 35, "disagree": 0, "too_close_to_tell": 1}, "mean_difference": 0.00433, "mean_absolute_difference_as_percent_of_the_mean_size": 4.4, "mean_absolute_difference_in_changes_between_members_as_percent_of_their_mean_size": 5.0}, "HSE06 against r²SCAN": {"on_each_member's_sign": {"agree": 9, "disagree": 0}, "on_each_pair's_order": {"agree": 36, "disagree": 0}, "mean_difference": -0.442, "mean_absolute_difference_as_percent_of_the_mean_size": 19.9, "mean_absolute_difference_in_changes_between_members_as_percent_of_their_mean_size": 18.8}, "r²SCAN with spin–orbit coupling against r²SCAN": {"on_each_member's_sign": {"agree": 9, "disagree": 0}, "on_each_pair's_order": {"agree": 36, "disagree": 0}, "mean_difference": -0.00689, "mean_absolute_difference_as_percent_of_the_mean_size": 1.8, "mean_absolute_difference_in_changes_between_members_as_percent_of_their_mean_size": 1.9}}}, {"quantity": "the transverse magnetoresistance at 295 K, in 10 T and for a path of 10 nm, in %", "methods_and_checks": ["Plane-wave PAW DFT, on perfect crystals at zero pressure, some of which may really be disordered, or stable only at another pressure or temperature. The main method is r²SCAN. Every method takes the main one's 0 K lattice. The transport is semiclassical, and the scattering isn't calculated: all states are assumed to have equal paths. It's a mean over three axes at right angles, and has no lab check."], "members": [{"member": "CaNi2Ge2 (I4/mmm)", "note": "In HSE06 the program warned of a possible lower state, with a gap or unpaired spins, though true metals can get that warning too. None was searched for.", "r²SCAN": 1.1, "PBEsol": 1.1, "LAK": 1.1, "HSE06": 1.2, "r²SCAN with spin–orbit coupling": 1.0}, {"member": "CaCu2Ge2 (I4/mmm)", "note": "In HSE06 the program warned of a possible lower state, with a gap or unpaired spins, though true metals can get that warning too. None was searched for.", "r²SCAN": 0.62, "PBEsol": 0.66, "LAK": 0.57, "HSE06": 0.59, "r²SCAN with spin–orbit coupling": 0.61}, {"member": "CaZn2Ge2 (I4/mmm)", "r²SCAN": 3.0, "PBEsol": 2.9, "LAK": 3.2, "HSE06": 2.9, "r²SCAN with spin–orbit coupling": 2.9}, {"member": "CaRu2Ge2 (I4/mmm)", "r²SCAN": 1.4, "PBEsol": 1.4, "LAK": 1.4, "HSE06": 1.3, "r²SCAN with spin–orbit coupling": 1.3}, {"member": "CaRh2Ge2 (I4/mmm)", "note": "In HSE06 the program warned of a possible lower state, with a gap or unpaired spins, though true metals can get that warning too. None was searched for.", "r²SCAN": 0.5, "PBEsol": 0.63, "LAK": 0.41, "HSE06": 0.35, "r²SCAN with spin–orbit coupling": 0.49}, {"member": "CaPd2Ge2 (I4/mmm)", "note": "In HSE06 the program warned of a possible lower state, with a gap or unpaired spins, though true metals can get that warning too. None was searched for.", "r²SCAN": 1.2, "PBEsol": 1.2, "LAK": 1.2, "HSE06": 1.2, "r²SCAN with spin–orbit coupling": 1.1}, {"member": "CaAg2Ge2 (I4/mmm)", "note": "In HSE06 the program warned of a possible lower state, with a gap or unpaired spins, though true metals can get that warning too. None was searched for.", "r²SCAN": 0.66, "PBEsol": 0.68, "LAK": 0.65, "HSE06": 0.66, "r²SCAN with spin–orbit coupling": 0.65}, {"member": "CaIr2Ge2 (I4/mmm)", "note": "In HSE06 the program warned of a possible lower state, with a gap or unpaired spins, though true metals can get that warning too. None was searched for.", "r²SCAN": 0.45, "PBEsol": 0.49, "LAK": 0.46, "HSE06": 0.42, "r²SCAN with spin–orbit coupling": 0.39}, {"member": "CaAu2Ge2 (I4/mmm)", "note": "In HSE06 the program warned of a possible lower state, with a gap or unpaired spins, though true metals can get that warning too. None was searched for.", "r²SCAN": 0.89, "PBEsol": 1.0, "LAK": 0.84, "HSE06": 0.83, "r²SCAN with spin–orbit coupling": 0.69}], "agreement": {"margin": 0.01, "all methods": {"on_each_member's_sign": {"agree": 9, "disagree": 0}, "on_each_pair's_order": {"agree": 34, "disagree": 1, "too_close_to_tell": 1}}, "PBEsol against r²SCAN": {"on_each_member's_sign": {"agree": 9, "disagree": 0}, "on_each_pair's_order": {"agree": 36, "disagree": 0}, "mean_difference": 0.0267, "mean_absolute_difference_as_percent_of_the_mean_size": 4.5, "mean_absolute_difference_in_changes_between_members_as_percent_of_their_mean_size": 9.4}, "LAK against r²SCAN": {"on_each_member's_sign": {"agree": 9, "disagree": 0}, "on_each_pair's_order": {"agree": 35, "disagree": 1}, "mean_difference": 0.00111, "mean_absolute_difference_as_percent_of_the_mean_size": 4.2, "mean_absolute_difference_in_changes_between_members_as_percent_of_their_mean_size": 10.0}, "HSE06 against r²SCAN": {"on_each_member's_sign": {"agree": 9, "disagree": 0}, "on_each_pair's_order": {"agree": 34, "disagree": 1, "too_close_to_tell": 1}, "mean_difference": -0.0411, "mean_absolute_difference_as_percent_of_the_mean_size": 5.8, "mean_absolute_difference_in_changes_between_members_as_percent_of_their_mean_size": 10.6}, "r²SCAN with spin–orbit coupling against r²SCAN": {"on_each_member's_sign": {"agree": 9, "disagree": 0}, "on_each_pair's_order": {"agree": 36, "disagree": 0}, "mean_difference": -0.0767, "mean_absolute_difference_as_percent_of_the_mean_size": 7.0, "mean_absolute_difference_in_changes_between_members_as_percent_of_their_mean_size": 8.6}}}]}